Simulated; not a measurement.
{"formula": "Sc8InS4", "space_group": "I4/m", "property": "phonon-limited electrical resistivity", "method": {"name": "Harmonic phonons and their coupling to the electrons by linear response in r²SCAN, without spin–orbit coupling, and then the Boltzmann equation, whose result our own script scales to the converged plasma energy", "program": "dft", "known_error": "In our tests it gave 0.35 to 1.6 times the measured resistivities of 37 compounds, and typically 0.85 times."}, "notes": ["The mesh of phonons stands for a supercell 12 Å wide. The electrons' smearing of 0.4 eV, with which the phonons were calculated, can hide a weak charge-density wave. For the sums over the Fermi surface, the phonons and their coupling were interpolated onto a much denser mesh.", "The resistivity that is given without an axis is the inverse of the conductivity's mean over directions, the mean free path is a mean too, and the plasma energy a root mean square.", "In our tests on 20 superconductors, λ in r²SCAN was typically 1.5 times the value inferred from experiment."], "caution": "Some of these results are doubtful; see the notes after them.", "values": {"resistivity_300K_microohm_cm": 54, "resistivity_by_axis_300K_microohm_cm": {"a": 87, "c": 31}, "resistivity_rise_300K_percent_per_K": 0.37, "resistivity_77K_microohm_cm": 8.0, "resistivity_of_8nm_wire_along_best_of_three_axes_300K_microohm_cm": 45, "current_weighted_mean_free_path_300K_nm": 8.4, "drude_lifetime_300K_fs": 23, "electronic_thermal_conductivity_by_wiedemann_franz_300K_W_per_m_K": 14, "plasma_energy_eV": 2.0, "plasma_energy_by_axis_eV": {"a": 1.6, "c": 2.6}, "root_mean_square_fermi_speed_1e6_m_per_s": 0.31, "states_of_both_spins_at_fermi_level_per_eV_per_atom": 0.33, "electron_phonon_coupling_lambda": 0.17, "transport_electron_phonon_coupling": 0.18, "phonon_energy_below_which_half_of_the_transport_coupling_lies_meV": 17, "phonon_energy_below_which_half_of_the_resistivity_at_77K_lies_meV": 15}, "structure": {"cell": {"a": 12.185, "c": 3.622}, "sites": [["Sc", "8h", 0.0453, 0.3461, 0], ["Sc", "8h", 0.3321, 0.3699, 0], ["In", "2a", 0, 0, 0], ["S", "8h", 0.1561, 0.6876, 0]], "relaxed_in": "r²SCAN", "starting_structure": "a calculated one from the Alexandria database"}, "ground_state": {"method": "r²SCAN", "program": "dft", "energy_above_hull_meV_per_atom": 81, "magnetic_order": "none"}, "notes_on_the_results": {"notes": ["The density of states is averaged over much less than 0.1 eV, and a mean over that range differs from it.", "In μΩ cm, the resistivity is 1207 times the transport coupling, λ_tr, over the square of the plasma energy in eV, times 0.94 for how fully 300 K excites the phonons, and times 1.05 for the rest: the current favours the states that scatter least, and the bands change within kT of the Fermi level. The rise with temperature and the value at 77 K are by Ziman's formula, which at 77 K lay 10 to 80% above the full Boltzmann equation in our tests.", "The wire is a square one along c, the best of three directions at right angles, whose walls scatter every electron diffusely. Wires in other directions may differ: in our two tests on cubic metals, they gave up to 7% more in NiAl, and about twice as much in ReO₃.", "The mean free path isn't scaled to the converged plasma energy, and its convergence with the mesh for the Fermi surface wasn't checked. With an eighth of the points on the mesh for the Fermi surface, the resistivity comes out within 1%, and the wire's differs by under 1%. The full mesh's density of states is within 3% of the converged one. The phonons' own mesh wasn't refined. The phonons were calculated directly at none of the wavevectors that would double the primitive cell, so an instability there could be missed."]}, "run_times": {"this_property": ["r²SCAN single point, 2 runs (13 atoms): 12 s (40 k-points) and 20 s (324 k-points) on 4 vCPUs (Intel Xeon).", "r²SCAN relaxation (13 atoms, 135 k-points, 2 steps): 12 s on 4 vCPUs (Intel Xeon 6975P-C).", "r²SCAN DFPT electron–phonon coupling with its ground state, Boltzmann resistivity and Eliashberg equations (13 atoms, 135 k-points, 5-point q-mesh, 2,560-point fine k- and q-mesh): 48 min on 60 vCPUs (AMD EPYC).", "Together these used 48 vCPU-hours."]}}